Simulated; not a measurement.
{"formula": "Hf2Zn3In3", "space_group": "Pmmm", "property": "electric field gradients and quadrupole couplings", "method": {"name": "r²SCAN", "program": "dft", "known_error": "In our tests on 74 crystals, 83 quadrupole couplings of various elements lay typically 10% from the measured ones, and within 25% four times in five, though small ones can be far off."}, "notes": ["The gradients are for atoms at rest. Vzz is the tensor's principal value of largest size. A coupling is the size of eQVzz/h, for the isotope's tabulated quadrupole moment Q (Stone, IAEA, INDC(NDS)-0833, 2021). A site's number counts its element's sites in the structure's order.", "Spin–orbit coupling is left out, which can move the gradients at and beside Hf and In. In our tests it moved some heavy elements' by next to nothing, and Bi's in Bi₂Se₃ by over half."], "caution": "Some of these results are doubtful; see the notes after them.", "values": {"sites": {"Hf": {"Vzz_1e21_V_per_m2": -2.86, "asymmetry": 0.43, "isotope": "177Hf", "quadrupole_coupling_size_MHz": 233, "highest_NQR_line_MHz": 49.0}, "Zn1": {"Vzz_1e21_V_per_m2": 5.11, "asymmetry": 0.36, "isotope": "67Zn", "quadrupole_coupling_size_MHz": 15.1, "highest_NQR_line_MHz": 4.41}, "Zn2": {"Vzz_1e21_V_per_m2": 5.41, "asymmetry": 0.09, "isotope": "67Zn", "quadrupole_coupling_size_MHz": 16.0, "highest_NQR_line_MHz": 4.78}, "In1": {"Vzz_1e21_V_per_m2": 15.9, "asymmetry": 0.03, "Vzz_axis": "along b", "isotope": "115In", "quadrupole_coupling_size_MHz": 296, "highest_NQR_line_MHz": 49.4}, "In2": {"Vzz_1e21_V_per_m2": 15.3, "asymmetry": 0.06, "Vzz_axis": "along a", "isotope": "115In", "quadrupole_coupling_size_MHz": 285, "highest_NQR_line_MHz": 47.5}, "In3": {"Vzz_1e21_V_per_m2": 14.8, "asymmetry": 0.12, "Vzz_axis": "along a", "isotope": "115In", "quadrupole_coupling_size_MHz": 276, "highest_NQR_line_MHz": 46.0}}}, "structure": {"cell": {"a": 4.188, "b": 4.231, "c": 8.447}, "sites": [["Hf", "2q", 0, 0, 0.2443], ["Zn", "1b", 0.5, 0, 0], ["Zn", "2t", 0.5, 0.5, 0.2363], ["In", "1d", 0.5, 0, 0.5], ["In", "1e", 0, 0.5, 0], ["In", "1g", 0, 0.5, 0.5]], "relaxed_in": "r²SCAN", "starting_structure": "a calculated one from the Alexandria database"}, "ground_state": {"method": "r²SCAN", "program": "dft", "energy_above_hull_meV_per_atom": 11, "magnetic_order": "none"}, "notes_on_the_results": {"notes": ["By Löwdin's projections, In1's p orbital along the axis of Vzz holds 0.69 electrons, and the two across it 0.91 each on average; In2's p orbital along the axis of Vzz holds 0.89 electrons, and the two across it 1.01 each on average; In3's p orbital along the axis of Vzz holds 0.69 electrons, and the two across it 0.88 each on average. These counts move charge from anions to cations, so they compare only between sites with like neighbours, and to about 0.03 electron. In our tests such counts followed large changes of a gradient, but not always those of about 10%.", "At Hf, Zn1 and Zn2, a coarser mesh of k-points may change the gradient by up to a quarter, or by 0.04 × 10²¹ V/m² where it is small."]}, "run_times": {"this_property": ["r²SCAN single point with electric field gradients, 2 runs (8 atoms): 15 s (1,210 k-points) and 24 s (2,548 k-points) on 16 vCPUs (AMD EPYC).", "r²SCAN single point (8 atoms, 600 k-points): 32 s on 4 vCPUs (AMD EPYC).", "Together these used 13 vCPU-minutes."]}}